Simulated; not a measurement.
{"formula": "PbHo2S4", "space_group": "Pnma", "property": "lattice thermal conductivity", "of": {"temperature_K": 300}, "method": {"name": "the phonons' Boltzmann equation with three-phonon, four-phonon and isotope scattering, and wave-like tunnelling between branches, on forces from r²SCAN", "program": "Our DFT code, phono3py 4.13 and FourPhonon 1.3, with our own scripts for the force constants", "known_error": "In our tests near 300 K, some in PBEsol, crystals that were too anharmonic for this method or had imaginary modes came out at 0.3 to 4 times the measured value."}, "notes": ["The crystal is taken as perfectly ordered, and any mixing of its elements on one kind of site, as in a solid solution, would usually lower the conductivity, and greatly if their masses differ widely.", "Wavevectors q are in the reciprocal axes of the conventional cell.", "The vibrations are calculated without spin–orbit coupling, which can shift them with such heavy atoms.", "Our tests of these vibrations against measurement had no crystal with a partly filled 4f shell in the core.", "The remaining notes are on the crystal's structure and ground state.", "Ho is calculated as trivalent, with its 4f electrons held in the core, so their moment and levels are left out. Its PAW file is pslibrary's, regenerated with an added f projector that was set by agreement with VASP.", "The gap in r²SCAN is usually too narrow, but the 4f levels that are left out, above all Pr's and Tb's, can really lie inside a wide gap, and make the real one narrower still.", "With spin–orbit coupling a gap in r²SCAN is usually too narrow, so it needn't be nearer the real one than the gap without.", "The ground state's values with spin–orbit coupling are our DFT code's without it, plus the changes that VASP finds in r²SCAN, since our DFT code can't add it with our PAW files that hold 4f electrons in the core."], "caution": "Some of these results are doubtful; see the notes after them.", "values": {"conductivity_W_per_m_K": null}, "structure": {"cell": {"a": 12.013, "b": 3.957, "c": 14.354}, "sites": [["Pb", "4c", 0.2238, 0.25, 0.1627], ["Ho", "4c", 0.0615, 0.25, 0.3911], ["Ho", "4c", 0.0833, 0.25, 0.8991], ["S", "4c", 0.0873, 0.25, 0.5772], ["S", "4c", 0.2937, 0.25, 0.8292], ["S", "4c", 0.3727, 0.25, 0.5268], ["S", "4c", 0.4842, 0.25, 0.2879]], "relaxed_in": "r²SCAN", "starting_structure": "a calculated one from the Materials Project"}, "ground_state": {"method": "r²SCAN", "program": "our DFT code", "energy_above_hull_meV_per_atom": 0, "magnetic_order_without_4f_moments": "none"}, "notes_on_the_results": {"notes": ["The conductivity isn't settled, since at 300 K the calculated widths of its phonons are on average 8.0% of their frequencies, and we trust this perturbation theory only up to 8%. Without four-phonon scattering, whose calculated rates are unsure once they are so high, the mean width would be 4.8%. The fitted force constants give no imaginary phonon.", "The solution itself came to 0.58 W/(m K), as a mean over directions. That and the figures below may be far off, and count as no values. In our tests, crystals that were too anharmonic mostly came out at 0.4 to 0.9 times their measured conductivities, but CuI at 4 times. The force constants were fitted to the forces in 50 randomly displaced supercells, with Born charges found by perturbation theory in our DFT code with r²SCAN.", "By direction, the solution came to 0.39 W/(m K) along a, 0.98 along b and 0.36 along c.", "The heat capacity is 1.60 MJ/(m³ K). In displacements as large as classical thermal motion's, the cubic forces are 19% of the harmonic ones. The strongest bonds set that figure, which says little of a loosely held atom. Over all the modes, most of which carry little heat, the phonons' widths are on average 8.0% of their frequencies, and would be 4.8% without four-phonon scattering. Four-phonon collisions make 24% of the scattering of those that carry the heat.", "Half of the heat is carried by phonons below 66 cm⁻¹, and nine tenths below 202, in a spectrum that reaches 339. Half is carried by free paths of over 2.2 nm, in modes that hold 4.7% of the heat capacity. Half is carried by phonons that are faster than 1.3 km/s, and half by those that live longer than 1.6 ps. These medians follow whichever modes still carry the heat, so more scattering can raise them. Those figures are of the mean over directions. In the worst one, half of the heat is carried by modes that hold 0.74% of the heat capacity, and the carriers' velocities have a median component that way of 0.98 km/s, and their lifetimes a median of 2.0 ps. In the best, those are 4.1%, 1.2 km/s and 1.5 ps.", "By frequency, in steps of 50 cm⁻¹ from zero, the shares of the heat are 41, 34, 13, 2, 5 and 2%, with 3% above 300. By branch, counted from the lowest at each wavevector, the first 6 carry 6, 7, 3, 2, 4 and 2%, and the other 78 together 76%.", "These are the 8 modes with the largest shares of the heat on this mesh of 195 wavevectors, each with its number of equivalent wavevectors, its frequency, speed and lifetime, and their joint share: branch 7 at q = (1/5, 0, 0), ×2, 20 cm⁻¹, 3.3 km/s, 15 ps, 4.0%; branch 1 at q = (0, 1/13, 0), ×2, 11 cm⁻¹, 1.7 km/s, 24 ps, 2.0%; branch 2 at q = (0, 1/13, 0), ×2, 16 cm⁻¹, 2.3 km/s, 13 ps, 2.0%; branch 2 at q = (1/5, 1/13, 0), ×4, 18 cm⁻¹, 2.0 km/s, 9.4 ps, 1.9%; branch 2 at q = (0, 0, 1/3), ×2, 14 cm⁻¹, 1.7 km/s, 14 ps, 1.6%; branch 1 at q = (1/5, 1/13, 0), ×4, 18 cm⁻¹, 1.7 km/s, 7.3 ps, 1.0%; branch 8 at q = (0, 0, 1/3), ×2, 33 cm⁻¹, 3.0 km/s, 2.7 ps, 1.0%; branch 5 at q = (1/5, 0, 1/3), ×4, 20 cm⁻¹, 1.9 km/s, 3.4 ps, 0.8%. The modes nearest Γ also stand for the longer waves that the mesh misses, so their shares, and those of the lowest frequencies, depend on the mesh. The four-phonon rates are sampled at random, so the lifetime and share of a mode that is scattered mostly that way can be far off.", "It would be 37% higher without four-phonon scattering, the same with one isotope of each element, and the same by relaxation times, which treat every collision as resisting the flow. Tunnelling between modes gives 36% of it, or 0.21 W/(m K), which is left out of the shares of the heat above. Our own correction for the longest sound waves, which phono3py's mesh samples poorly, gives 4% of the conductivity. In grains of 100 nm, whose walls scatter every phonon, it is 0.55 W/(m K), or 95% as much. That includes 0.21 W/(m K) of tunnelling, which was calculated again with the walls' scattering added to the modes' widths. Of the heat in those grains, tunnelling aside, half is carried below 69 cm⁻¹ and nine tenths below 212, and the lowest three branches carry 14%. With tunnelling, the conductivity within such a grain is 0.36 W/(m K) along a, 0.95 along b and 0.35 along c. Tunnelling isn't calculated again for the mean values without four-phonon scattering and with one isotope of each element, but is held at 0.21 W/(m K).", "By the fitted force constants, the lowest optical mode at Γ is 15 cm⁻¹, moving the atoms mostly along b, with 100% of its kinetic energy on Pb; and the lowest mode of the waves that double the cell, at q = (0, 0, 1/2), is 14 cm⁻¹, moving the atoms mostly along b, with 96% of its kinetic energy on Pb. Under 40 cm⁻¹ the fit can be off by tens of cm⁻¹, and can hide a weak instability. A mode can be low because its atoms are heavy, so these shares needn't show which atom is held most loosely.", "At 300 K its phonons are strongly damped. Heat then also shifts their frequencies, which is left out, and can change the value by a third or more. The 4f levels of Ho, which scatter phonons and hold heat in a real crystal, are left out.", "A separate calculation of its harmonic spectrum, by frozen waves, found no imaginary mode at its own wavevectors.", "The remaining notes are on the crystal's structure and ground state.", "The ground state's band edges weren't searched for again with spin–orbit coupling, so its gap with that may be too wide."]}, "run_times": {"this_property": ["Drawing of randomly displaced supercells: 2 s on 4 vCPUs (AMD EPYC).", "Our DFT code, r²SCAN single point, 54 runs: from 19 s (112 atoms, 2 k-points) to 3.0 min (140 atoms, 2×2×2 k-mesh) on 16 vCPUs, summing to 39 min.", "Our DFT code, r²SCAN DFPT permittivity and Born charges with their ground state (28 atoms, 24 k-points, 160-point k-mesh for the field's response in a reduced basis): 11 min on 16 vCPUs (AMD EPYC).", "phono3py and FourPhonon, phonon Boltzmann transport with three-phonon scattering and randomly sampled four-phonon processes, after a fit of force constants to given forces (28 atoms, 195 three-phonon q-points): 6.1 min on 16 vCPUs (AMD EPYC).", "Together these used 15 vCPU-hours."]}}